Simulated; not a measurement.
{"film": "porous organosilicate glass (SiCOH) with two methyl groups to three Si", "guest": "Mn", "method": "Plane-wave PAW DFT in our DFT code, at Γ, in fixed periodic cells with one added atom of the guest. Many starts were proposed by a learned potential, and r²SCAN found every structure here, with a cutoff of 330 eV, coarse grids and a held total spin. Energies are single points at those structures, with a free spin and the program's search for lower electronic states, in r²SCAN, r²SCAN+rVV10 and PBEsol at 570 eV, and in HSE06 and DD-PBE0 at 510 eV. (The cutoffs are smooth, and the program's warnings quote their upper ends, 10% higher.) Another method may prefer another site, spin or path than r²SCAN's. DD-PBE0 is PBE0 with 1/ε∞ of exact exchange, here 0.54. A full shell with a wide gap was tested for a magnetic state only in r²SCAN. There is no spin–orbit coupling, and no thermal or zero-point term. A cell's highest filled and lowest empty Kohn–Sham levels are given where they lie at the guest, shifted for its images, which can put them outside the gap.", "cells": "The film is modelled by 5 periodic cells, with no surface, which were chosen from 12 for a low energy and a wide gap. Each was built from chosen groups, with no dangling bond, by Wooten, Winer and Weaire's bond switching on our own rough springs, at a chosen 1.12 g/cm³ and around a pore about 1 nm wide, so its chemistry is assumed, and a deposited film has more defects. The learned potential PET-MAD-S 1.6 then relaxed each, with or without a brief anneal, and kept whichever of 50 or more local disturbances lowered it, and r²SCAN+rVV10 relaxed it to zero stress. This record uses 3 of them.", "check_against_measurements": "We found no measured energy of solution or charge level to check these against. Ten ions' bonds in silica, two silicate glasses and As₂Se₃ were a mean of 3.7% from those in X-ray absorption, and mostly too long, which missed our mark of 3%. The measured ions have compensating charges nearby, which these lack, and six are in a glass of another composition.", "known_errors": "Cells scatter by a median 0.14 eV, and in 10 trials another seed's first search moved the stablest energy by a mean of 0.15 eV (each about 6% of a typical one), and at worst by 0.65 eV. In cells four times as large, 9 energies at charge +1 moved by a mean of 0.02 eV (about 1%), 16 at +2 by 0.10 eV (2%), and 10 at higher charges by 0.25 eV (5%), and at worst by 0.53 eV. About a tenth of charged sites have a potential that is centred away from the guest, and can be further off. VASP's r²SCAN, at the same structures, differed from 21 energies of solution by a mean of 0.04 eV (1.5%). A search twice as hard found a site over 0.1 eV lower for 16 of 81 charges, and ended that much higher for 3. Real films have rarer and deeper sites, and other defects, than a few small cells do, and their density may differ.", "film_alone": {"atoms_in_a_cell": {"Si": 27, "C": 18, "O": 45, "H": 54}, "density_g_per_cm3": 1.29, "r²SCAN_permittivity_at_Γ_as_a_median_of_three_cells": {"static": 2.59, "optical": 1.85}, "gap_at_Γ_eV": {"r²SCAN": 6.39, "r²SCAN+rVV10": 6.26, "PBEsol": 5.65, "HSE06": 7.02, "DD-PBE0": 10.24}}, "definitions": "An energy of solution is that of moving one atom from its own crystal (Mn started in its antiferromagnetic tetragonal (γ) form, which in r²SCAN and r²SCAN+rVV10 slides to bcc, relaxed in each semilocal method on a dense mesh), or from the vacuum, to the lowest site found in a cell. Any electrons go to or from the middle of that method's gap. A real contact sets another Fermi level, and each eV higher adds the charge × 1 eV, so a negative energy needn't mean that the metal dissolves. A charge is the whole cell's, and needn't be the guest's oxidation state. Its images are corrected by Kumagai and Oba's scheme. Charges from 0 to +2 were tried. A learned potential relaxed over 100 starts in a cell, in its voids and its bonds, and at each charge r²SCAN relaxed the lowest few and some others. The guest replaces no atom, so a slow reaction with the film could end lower. A charge has values only if r²SCAN leaves no loose electron, hole or spin in the film in at least half of the cells, though the film's own bonds may take up or give a pair of electrons. A level under 0 or over the gap lies in a band. Two of the film's atoms count as bonded up to 0.33 Å over their covalent radii's sum, unless both are Si, Ge, B or P and they share two or more N, O or C neighbours. A bond is listed as broken or made only if their distance also changes by over 0.5 Å, and a metal's contacts with metals, Si or Ge aren't listed.", "stablest_charge_at_mid-gap": {"r²SCAN": "0", "r²SCAN+rVV10": "+1", "PBEsol": "0", "HSE06": "+1", "DD-PBE0": "+2"}, "its_mean_energy_of_solution_eV": {"from_its_crystal": {"r²SCAN": 2.23, "r²SCAN+rVV10": 2.24, "PBEsol": 3.41}, "from_the_free_atom": {"r²SCAN": -0.99, "r²SCAN+rVV10": -1.22, "PBEsol": -1.14, "HSE06": -0.87, "DD-PBE0": -1.74}}, "references'_moments_μB": {"the_free_atom": 5.0, "an_atom_of_its_crystal": {"r²SCAN": 3.7, "r²SCAN+rVV10": 3.7, "PBEsol": 0.9}}, "mean_charge_levels_over_the_valence_edge_eV": {"r²SCAN": {"+2/+1": 2.58, "+1/0": 3.13}, "r²SCAN+rVV10": {"+2/+1": 2.62, "+1/0": 3.17}, "PBEsol": {"+2/+1": 2.58, "+1/0": 2.62}, "HSE06": {"+2/+1": 3.3, "+1/0": 3.83}, "DD-PBE0": {"+2/+1": 5.41, "+1/0": 6.1}}, "methods_agree_on": {"the_stablest_charge": false, "the_sign_from_its_crystal": true, "the_sign_from_the_free_atom": true}, "by_charge": {"0": {"mean_from_its_crystal_eV": {"r²SCAN": 2.23, "r²SCAN+rVV10": 2.28, "PBEsol": 3.41}, "mean_from_the_free_atom_eV": {"r²SCAN": -0.99, "r²SCAN+rVV10": -1.17, "PBEsol": -1.14, "HSE06": -0.55, "DD-PBE0": -0.47}, "r²SCAN_lowest_sites": {"cell 1": {"from_its_crystal_eV": 2.13, "film's_bonds_changed": {"broken": {"C–H": 1}}, "neighbours_Å": "H 1.69, C 2.11, O 2.37, O 2.43", "guest's_Bader_charge_e": 1.2, "cell's_moment_μB": 5.0, "guest's_Hirshfeld_moment_μB": 4.74, "highest_filled_level": {"over_the_film's_valence_edge_eV": 2.72, "share_on_the_guest": 0.28}, "lowest_empty_level": {"over_the_film's_valence_edge_eV": 5.98, "share_on_the_guest": 0.74}, "atoms_within_3.6_Å_of_the_guest_xyz": "H -0.79 -0.35 -1.45; C 0.67 1.58 1.22; O -0.90 -1.54 1.56; O 1.34 -1.96 0.50; H 0.03 2.45 1.01; H 0.48 1.30 2.26; Si 0.40 -2.54 1.73; Si 2.39 2.05 1.04; H 1.39 0.16 -3.22"}, "cell 2": {"from_its_crystal_eV": 2.25, "film's_bonds_changed": {"broken": {"C–H": 2}, "made": {"C–H": 1}}, "neighbours_Å": "H 1.68, C 2.13, O 2.30, O 2.50", "guest's_Bader_charge_e": 1.2, "cell's_moment_μB": 5.0, "guest's_Hirshfeld_moment_μB": 4.73, "highest_filled_level": {"over_the_film's_valence_edge_eV": 2.63, "share_on_the_guest": 0.28}, "lowest_empty_level": {"over_the_film's_valence_edge_eV": 5.93, "share_on_the_guest": 0.76}, "atoms_within_3.6_Å_of_the_guest_xyz": "H -1.68 -0.09 0.09; C 1.81 -1.02 0.45; O 0.40 1.86 -1.28; O 0.84 2.03 1.20; H 1.78 -2.00 -0.04; H 2.69 -0.49 0.08; Si 0.83 2.98 -0.14; Si 1.84 -1.20 2.25; O -0.98 0.70 -3.15; O 1.70 0.28 2.97; H -2.40 -1.53 1.95; O 0.55 -2.08 2.72; Si -0.10 2.02 -2.86; Si 1.72 1.83 2.57"}, "cell 3": {"from_its_crystal_eV": 2.33, "film's_bonds_changed": {"broken": {"C–H": 1}}, "neighbours_Å": "H 1.68, C 2.10, O 2.48, O 2.62", "guest's_Bader_charge_e": 1.19, "cell's_moment_μB": 5.0, "guest's_Hirshfeld_moment_μB": 4.76, "highest_filled_level": {"over_the_film's_valence_edge_eV": 2.44, "share_on_the_guest": 0.28}, "lowest_empty_level": {"over_the_film's_valence_edge_eV": 5.66, "share_on_the_guest": 0.79}, "atoms_within_3.6_Å_of_the_guest_xyz": "H -1.59 -0.44 0.33; C 2.02 -0.58 0.10; O -0.27 2.40 0.55; O -0.86 1.68 -1.82; H 2.20 -0.84 1.15; H 2.63 0.30 -0.12; Si -1.28 2.80 -0.70; Si 2.65 -1.97 -0.89; H 1.98 1.45 2.44; O 1.35 1.14 -3.08"}}}, "+1": {"mean_from_its_crystal_eV": {"r²SCAN": 2.3, "r²SCAN+rVV10": 2.24, "PBEsol": 3.62}, "mean_from_the_free_atom_eV": {"r²SCAN": -0.93, "r²SCAN+rVV10": -1.22, "PBEsol": -0.94, "HSE06": -0.87, "DD-PBE0": -1.45}, "r²SCAN_lowest_sites": {"cell 1": {"from_its_crystal_eV": 2.19, "charge_correction_in_that_eV": 0.51, "film's_bonds_changed": "none", "neighbours_Å": "O 2.21, O 2.35, O 2.38", "guest's_Bader_charge_e": 0.89, "cell's_moment_μB": 6.0, "guest's_Hirshfeld_moment_μB": 5.56, "highest_filled_level": {"over_the_film's_valence_edge_eV": 1.68, "share_on_the_guest": 0.64}, "lowest_empty_level": {"over_the_film's_valence_edge_eV": 3.6, "share_on_the_guest": 0.92}, "atoms_within_3.6_Å_of_the_guest_xyz": "O 0.70 -2.06 0.41; O -1.28 -1.18 1.57; O 2.05 0.73 0.95; H -0.62 2.13 1.80; Si -0.22 -2.44 1.75; H 0.92 0.08 -2.99; O 2.99 -1.25 -0.46; Si 1.83 2.32 1.45; Si 2.15 -2.59 -0.17; C 0.25 2.41 2.39; Si 3.47 0.05 0.40"}, "cell 2": {"from_its_crystal_eV": 2.33, "charge_correction_in_that_eV": 0.51, "film's_bonds_changed": "none", "neighbours_Å": "O 2.30, O 2.30, O 2.31", "guest's_Bader_charge_e": 0.9, "cell's_moment_μB": 6.0, "guest's_Hirshfeld_moment_μB": 5.5, "highest_filled_level": {"over_the_film's_valence_edge_eV": 1.97, "share_on_the_guest": 0.64}, "lowest_empty_level": {"over_the_film's_valence_edge_eV": 3.68, "share_on_the_guest": 0.91}, "atoms_within_3.6_Å_of_the_guest_xyz": "O 0.96 1.99 -0.63; O -1.20 1.47 1.31; O 2.09 0.38 0.90; O 2.04 -2.13 0.37; Si 2.37 1.88 0.26; Si -2.34 2.00 0.23; O -3.08 0.69 -0.27; Si 2.61 -1.09 1.46; O -1.52 2.67 -0.99; H 0.27 -2.44 -2.21; O 0.11 0.54 3.33; H 1.59 -1.35 -2.65; Si -0.01 3.21 -1.18; Si -1.19 1.42 2.98"}, "cell 3": {"from_its_crystal_eV": 2.37, "charge_correction_in_that_eV": 0.51, "film's_bonds_changed": "none", "neighbours_Å": "O 2.28, O 2.32, O 2.36", "guest's_Bader_charge_e": 0.89, "cell's_moment_μB": 6.0, "guest's_Hirshfeld_moment_μB": 5.58, "highest_filled_level": {"over_the_film's_valence_edge_eV": 1.75, "share_on_the_guest": 0.7}, "lowest_empty_level": {"over_the_film's_valence_edge_eV": 3.53, "share_on_the_guest": 0.9}, "atoms_within_3.6_Å_of_the_guest_xyz": "O -0.87 -1.43 -1.55; O 1.54 -1.44 -0.98; O -1.01 -1.19 1.77; Si 0.53 -2.14 -2.10; O 0.23 0.75 2.95; H 2.67 -0.25 1.63; Si -0.90 -0.37 3.21; Si -2.52 -1.68 -1.51; H -3.11 0.68 -1.31; Si 2.81 -2.02 -0.08; O -2.81 -2.03 0.05; Si -2.10 -2.44 1.45"}}}, "+2": {"mean_from_its_crystal_eV": {"r²SCAN": 2.91, "r²SCAN+rVV10": 2.75, "PBEsol": 3.86}, "mean_from_the_free_atom_eV": {"r²SCAN": -0.31, "r²SCAN+rVV10": -0.71, "PBEsol": -0.69, "HSE06": -0.66, "DD-PBE0": -1.74}, "r²SCAN_lowest_sites": {"cell 1": {"from_its_crystal_eV": 2.84, "charge_correction_in_that_eV": 2.08, "film's_bonds_changed": "none", "neighbours_Å": "O 2.15, O 2.16, H 2.22, O 2.32, O 2.33, O 2.54", "guest's_Bader_charge_e": 1.55, "cell's_moment_μB": 5.0, "guest's_Hirshfeld_moment_μB": 4.64, "lowest_empty_level": {"over_the_film's_valence_edge_eV": 1.92, "share_on_the_guest": 0.88}, "atoms_within_3.6_Å_of_the_guest_xyz": "O -2.08 0.13 -0.54; O -0.07 0.85 1.99; H 1.53 1.13 -1.15; O -0.15 -1.99 1.18; O 0.84 -1.88 -1.09; O 2.21 0.43 1.16; H 0.35 0.77 -2.51; C 0.90 1.54 -1.96; H 0.23 2.32 -1.59; Si 1.08 -2.70 0.33; O -1.08 -1.12 -2.60; Si 1.50 0.93 2.58; Si -2.47 -0.99 -1.77; Si -1.55 0.72 2.77; O -2.51 1.48 1.71; Si 0.20 -2.14 -2.62; O 2.47 -2.16 0.93; Si -3.27 0.96 0.38; O -1.87 -0.87 2.78; Si 3.32 -0.78 0.93; Si -1.39 -2.34 2.27"}, "cell 2": {"from_its_crystal_eV": 2.8, "charge_correction_in_that_eV": 2.07, "film's_bonds_changed": "none", "neighbours_Å": "O 2.20, O 2.23, O 2.23, O 2.31, O 2.33, O 2.36", "guest's_Bader_charge_e": 1.56, "cell's_moment_μB": 5.0, "guest's_Hirshfeld_moment_μB": 4.61, "lowest_empty_level": {"over_the_film's_valence_edge_eV": 1.9, "share_on_the_guest": 0.87}, "atoms_within_3.6_Å_of_the_guest_xyz": "O 1.92 0.58 -0.90; O 0.30 1.57 1.55; O -1.35 -1.61 0.76; O -1.55 1.23 -1.20; O -0.38 -0.72 -2.18; O 0.60 -0.85 2.12; Si -0.85 0.80 -2.63; Si -0.21 -2.27 1.80; Si 0.28 0.58 2.91; Si 1.64 2.03 -1.67; O 2.50 -1.88 -0.55; O 1.06 2.98 -0.50; O 0.47 1.71 -2.75; O -3.28 0.04 0.31; O 0.75 -3.17 0.88; Si 1.06 3.02 1.13; Si -3.04 1.45 -0.45; Si 3.10 -0.57 -1.29; Si -3.02 -1.48 0.75; Si -0.57 -2.31 -2.69; Si 1.55 -3.20 -0.53"}, "cell 3": {"from_its_crystal_eV": 3.11, "charge_correction_in_that_eV": 1.97, "film's_bonds_changed": "none", "neighbours_Å": "O 2.09, O 2.17, O 2.20, O 2.22, O 2.26, O 2.62", "guest's_Bader_charge_e": 1.55, "cell's_moment_μB": 5.0, "guest's_Hirshfeld_moment_μB": 4.6, "lowest_empty_level": {"over_the_film's_valence_edge_eV": 1.89, "share_on_the_guest": 0.88}, "atoms_within_3.6_Å_of_the_guest_xyz": "O -1.35 0.81 1.37; O -1.04 0.30 -1.88; O 0.43 -1.91 1.01; O 2.13 -0.17 0.58; O 1.40 0.53 -1.70; O -2.03 -1.52 0.66; Si 0.30 0.15 -2.89; Si -2.75 -0.09 0.97; Si 1.97 -1.54 1.53; Si 2.82 0.38 -0.85; Si -1.03 -2.59 1.41; O -3.22 0.52 -0.45; Si -2.65 0.85 -1.94; Si -1.25 1.96 2.60; H 0.50 -2.28 -2.63"}}}}, "doubts": ["The cells are too small for a higher charge, which may be stabler.", "Some of these results are doubtful; see the notes after them."], "notes_on_the_results": {"doubts": ["No lower charge than the stablest was tried."]}, "run_times": ["the guest's starting places, by geometry alone, 3 runs: 12 to 14 s each on 4 vCPUs (AMD EPYC 9755).", "relaxations with a learned potential, and not DFT, 18 runs (145 atoms): 5 to 39 s each on one shared H100.", "relaxations at each charge, in r²SCAN at the searches' cutoff, in our DFT code, 3 runs (145 atoms): 256 to 288 s each on one H100.", "single points in r²SCAN, then r²SCAN+rVV10, then PBEsol, with the search for lower states, in our DFT code, 12 runs (144 to 145 atoms): 53 to 565 s each on 8 vCPUs (AMD EPYC, AMD EPYC 9755).", "single points in HSE06, then DD-PBE0, with the search for lower states, in our DFT code, 3 runs (144 atoms): 16 to 21 s each on one H200.", "single points in HSE06, then DD-PBE0, with the search for lower states, in our DFT code, 9 runs (145 atoms): 33 to 42 s each on one H100.", "relaxations of the film with the guest taken out, in r²SCAN at the searches' cutoff, in our DFT code, 3 runs (144 atoms): 324 to 503 s each on 4 vCPUs (AMD EPYC 9755).", "single points in r²SCAN, with the search for lower states, in our DFT code, 3 runs (144 atoms): 58 to 122 s each on 8 vCPUs (AMD EPYC 9755).", "relaxations at each charge, in r²SCAN at the searches' cutoff, in our DFT code (145 atoms): 814 s on 4 vCPUs (AMD EPYC 9755).", "the free atom in r²SCAN, in our DFT code (1 atoms): 28 s on 8 vCPUs (AMD EPYC).", "the free atom in r²SCAN+rVV10, in our DFT code (1 atoms): 37 s on 8 vCPUs (AMD EPYC).", "the free atom in PBEsol, in our DFT code (1 atoms): 21 s on 8 vCPUs (AMD EPYC).", "the free atom in HSE06, in our DFT code (1 atoms): 31 s on 8 vCPUs (AMD EPYC).", "the free atom in DD-PBE0, in our DFT code (1 atoms): 109 s on 8 vCPUs (AMD EPYC 9755).", "the guest's own crystal, relaxed in r²SCAN, in our DFT code (2 atoms): 22 s on 8 vCPUs (AMD EPYC).", "the guest's own crystal, relaxed in r²SCAN+rVV10, in our DFT code (2 atoms): 30 s on 8 vCPUs (AMD EPYC).", "the guest's own crystal, relaxed in PBEsol, in our DFT code (2 atoms): 14 s on 8 vCPUs (AMD EPYC)."]}